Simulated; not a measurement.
{"formula": "Y6C2O", "space_group": "C2/m", "property": "relaxed structure and formation energy", "method": {"name": "r²SCAN+rVV10", "program": "dft", "known_error": "On layered crystals in our tests, it missed measured formation enthalpies by 0.08 eV per atom and volumes by 1.9% on average. Its competing phases and elements may have used any of our builds. Put on one zero, their energies agreed within 0.13 meV per atom in nine of ten, but about one magnetic run in fifty ended in another state."}, "notes": ["A learned potential took the relaxation's first steps, and DFT finished it. No distortion of lower symmetry was looked for, except any that an order of spins or orbitals brings, so the crystal may be unstable against one.", "The hull is built from a list of measured and predicted phases of these elements, in the same method. Most of those were relaxed by a learned potential and then loosely by DFT, which in a few left the potential's cell as it was.", "In our tests the cohesive energies of 22 transition metals missed by 0.4 eV per atom on average, and a compound carries its elements' errors in proportion.", "The states at the Fermi level are averaged over about 0.1 eV.", "A label such as Y1 counts that element's sites, in the structure's order.", "Our list of phases has no other structure of this formula, so none was compared."], "structure": {"cell": {"a": 15.654, "b": 3.576, "c": 7.243, "beta": 104.73}, "sites": [["Y", "4i", 0.1617, 0, 0.0953], ["Y", "4i", 0.17, 0, 0.5692], ["Y", "4i", 0.4954, 0, 0.7616], ["C", "4i", 0.3372, 0, 0.6737], ["O", "2a", 0, 0, 0]], "relaxed_in": "r²SCAN+rVV10", "before_relaxation": {"source": "a calculated one from the Alexandria database", "space_group": "C2/m", "cell": {"a": 15.75, "b": 3.588, "c": 7.269, "beta": 104.66}, "sites": [["Y", "4i", 0.162, 0, 0.0958], ["Y", "4i", 0.1703, 0, 0.5695], ["Y", "4i", 0.4948, 0, 0.7597], ["C", "4i", 0.3368, 0, 0.6732], ["O", "2a", 0, 0, 0]]}}, "values": {"formation_energy_eV_per_atom": -0.979, "energy_above_hull_meV_per_atom": 54, "cohesive_energy_eV_per_atom": 5.9, "band_gap_eV": 0.0, "states_at_fermi_level_per_eV_per_atom": 0.55, "unenhanced_sommerfeld_coefficient_mJ_per_K2_per_mol_of_atoms": 1.29, "density_g_per_cm3": 4.86, "volume_Å3_per_atom": 21.78, "magnetic_order": "none", "dimensions_of_bonding": 2, "is_polar": false, "nearest_neighbours_Å": {"Y–C": 2.39, "Y–O": 2.45}, "neighbours": {"Y1": "2 C at 2.45 Å, 1 O at 2.45 Å and 9 Y at 3.40 to 3.58 Å", "Y2": "3 C (2 at 2.49 and 1 at 2.53 Å) and 9 Y at 3.40 to 3.58 Å", "Y3": "1 C at 2.39 Å, 2 O at 2.47 Å and 9 Y at 3.41 to 3.58 Å", "C": "6 Y at 2.39 to 2.53 Å [CY₆ octahedron, angles 86 to 94°]", "O": "6 Y (2 at 2.45 and 4 at 2.47 Å) [OY₆ octahedron]"}, "lowest_mixture_of_other_formulas": [{"formula": "Y2CO", "space_group": "C2/c", "share_of_atoms": 0.444, "formation_energy_eV_per_atom": -2.003, "structure_is_from": "Alexandria"}, {"formula": "Y2C", "space_group": "R-3m", "share_of_atoms": 0.333, "formation_energy_eV_per_atom": -0.428, "structure_is_from": "the Materials Project"}, {"formula": "Y", "share_of_atoms": 0.222}], "energy_above_that_mixture_meV_per_atom": 54}, "notes_on_the_results": {"notes": ["Through its 2 C and 1 O, Y1 shares edges with 3 Y, and corners with 9 Y (Y–O/C–Y 92 to 180°). Through its 3 C, Y2 shares edges with 3 Y, and corners with 9 Y (Y–C–Y 92 to 178°). Through its 1 C and 2 O, Y3 shares edges with 3 Y, and corners with 9 Y (Y–C/O–Y 92 to 180°).", "The strongest bonds, judged by their lengths, form layers, and the shortest contact between those is Y–Y at 3.81 Å.", "The formation energy is relative to hcp Y (ferromagnetic in r²SCAN+rVV10, unlike the real metal; the moments lower that metal by about 40 meV per Y atom), graphite and O₂ molecules.", "The relaxed crystal is itself among the listed phases, one from Alexandria.", "No lower state came from starting with parallel or opposed spins."]}, "run_times": {"relaxation_and_ground_state": ["The learned potential PET-MAD, first guess at the structure, which DFT may not use (9 atoms): 10 s on 4 vCPUs (AMD EPYC).", "r²SCAN+rVV10 single point, 2 runs (9 atoms): 13 s (160 k-points, light settings) and 34 s (60 k-points, spin-polarised) on 4 vCPUs (AMD EPYC).", "r²SCAN+rVV10 single point, 10 runs (9 atoms): from 9 s to 18 s (both of those: 160 k-points, spin-polarised, light settings) on 16 vCPUs (AMD EPYC), summing to 2.2 min.", "r²SCAN+rVV10 relaxation (9 atoms, 192 k-points, 5 steps): 13 s on 16 vCPUs (AMD EPYC).", "r²SCAN+rVV10 single point with band energies (9 atoms, 270 k-points, bands at 333 k-points): 12 s on 16 vCPUs (AMD EPYC).", "Together these used 46 vCPU-minutes."]}}